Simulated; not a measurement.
{"fragment": "cyclo[CCHCH(O)CHCH]", "formula": "C5H4O", "face": "Ir(100)", "about": "Part of a network of reactions for the thermal atomic layer deposition of Ir on itself. The slab was cut from the crystal at rev-vdW-DF2's lattice (a = 3.859 Å), and is 7.7 Å thick, with its lowest 60% of atoms held. In rev-vdW-DF2 its surface energy is 22% above that of the lowest face that was tried, (111). In rev-vdW-DF2's tests of this slab with Cl, CO and an adatom, a finer k-mesh than the energies' moved an energy of adsorption by up to 0.009 eV (0.5%), a wider cell (where the site was the same) by 0.02 eV (0.9%), and more held layers by 0.06 eV (3.3%), where the percentages are of those energies' mean size. This face is as it was cut. A real clean Ir(100) takes on a denser, nearly hexagonal top layer, which many adsorbates undo, and which wasn't calculated.", "method": "Plane-wave PAW DFT. rev-vdW-DF2 made the structures and vibrations, from starts that learned potentials proposed, and r²SCAN+rVV10, optB88-vdW and RPBE are single points on those structures. optB88-vdW is close kin to rev-vdW-DF2, so their agreement shows little, and RPBE has no dispersion, so it binds large fragments too weakly. A star marks what is adsorbed. Each fragment is alone in its cell on a clean face, where a film that grows is crowded and rough. Energies are electronic, with no zero-point energy unless they say so. The slab is Ir80, with its lowest 48 atoms held, in a cell of 1.19 nm² by 25 Å, with a dipole correction. Its k-mesh is 2×2 shifted for structures and 3×3 shifted for energies, which are extrapolated from a Gaussian smearing of 0.2 eV. Each energy had a search for lower electronic states. rev-vdW-DF2's also tested for a magnet, and the other methods have spin only where it found one. Free molecules and solids were relaxed in rev-vdW-DF2 too, in cells and meshes of their own, and each method has one cutoff for them and the slab. Atoms count as bonded within 1.22 times the sum of their covalent radii plus 0.1 Å, and hollows of different stacking aren't told apart. Wavenumbers are with the slab held still, so by the reduced mass the stretch of a bond to one of its atoms is too low, by up to about half where that atom is much the lighter.", "search": "The learned potential PET-MAD relaxed 112 starts, which were made by docking it at random sites. It then tried 96 changes to the lowest. Another learned potential relaxed 144 more starts. DFT relaxed 2 of the proposed structures.", "known_errors": ["Against 9 binding energies of H, O and small molecules on Ru, Rh and Ir, derived from measurements, the mean absolute error was 0.33 eV (29% of the mean size) in rev-vdW-DF2, 0.49 (43%) in r²SCAN+rVV10, 0.33 (29%) in optB88-vdW and 0.29 (25%) in RPBE. In rev-vdW-DF2, all of them were too strong. RPBE's error is mostly that of NH₃ and two alkanes, which it binds too weakly or not at all. In rev-vdW-DF2, 7 differences between them of over 0.2 eV (0.61 on average) were 25% off, and 100% had the right sign. So rev-vdW-DF2 missed our pass mark (0.2 eV and 25%, with differences under 50% off and 85% right in sign). Trends between faces are barely tested. No measured case had a halogen, a precursor or a large ligand, or was on Mo or a compound.", "A random 75 early fragments were searched again, about three times as hard and from another seed. In rev-vdW-DF2 that found a state over 0.1 eV lower (3% of a mean formation energy) in 6 of them, by at most 0.8 eV. The larger ones among them had had about 50 to 65 starts on PET-MAD, where later ones have 112."], "first_starts_that_became_something_else_on_PET-MAD": {"cyclo[C(O)CHCCHCH]* + H*": 15, "cyclo[CCCHCH(O)CH]* + H*": 7, "[C]1[CH][CH][CH]2[O][CH]12*": 2, "cyclo[CCH(O)CHCCH]* + H*": 2, "others": 6}, "formation_energy_eV": {"reaction": "H2O(g) + 5 CH4(g) → cyclo[CCHCH(O)CHCH]* + 9 H2(g)", "rev-vdW-DF2": 4.9, "r²SCAN+rVV10": 5.35, "optB88-vdW": 5.01, "RPBE": 7.18, "range": "2.28 eV, 41% of their mean size (0.45 eV without RPBE)", "signs": "agree"}, "in_rev-vdW-DF2": {"bonded": "O to 2 Ir; C to 1 Ir (×2); C to 2 Ir (×2)", "bonds_to_the_slab_Å": {"O1–Ir(s)": [2.13, 2.23], "C4–Ir(s)": [2.07], "C6–Ir(s)": [2.09, 2.2], "C7–Ir(s)": [2.22, 2.47], "C9–Ir(s)": [2.09]}, "own_bonds_Å": {"O1–C2": 1.48, "C2–C4": 1.55, "C4–C6": 1.48, "C6–C7": 1.49, "C2–C9": 1.52, "C7–C9": 1.46}, "bader_charge_e": -0.77, "bader_charges_e": {"O1": -0.89, "C2": 0.43, "C4": -0.11, "C6": -0.21, "C7": -0.17, "C9": -0.1}, "work_function_eV": {"clean": 5.81, "with_it": 5.04}, "d_band_centre_of_the_bonded_atoms_when_clean_eV": -2.02, "largest_move_of_a_slab_atom_Å": 0.17, "wavenumbers_cm-1": "176 194 248 321 360 432 445 500 548 581 700 744 783 790 849 871 910 922 970 1025 1090 1146 1202 1235 1257 1270 2892 2923 3066 3070", "poses_and_their_eV_above_it_on_the_structures_mesh": [["O to 2 Ir; C to 1 Ir (×2); C to 2 Ir (×2)", 0.0], ["O to 2 Ir; C to 1 Ir (×3); C to 2 Ir", 0.35]], "structure_Å": "O1 0.00 0.00 1.69; C2 -0.01 -1.29 2.40; H3 -0.07 -0.99 3.47; C4 -1.15 -2.27 2.03; H5 -2.11 -2.19 2.55; C6 -0.60 -3.56 1.57; C7 0.87 -3.49 1.79; H8 1.42 -4.34 2.22; C9 1.25 -2.11 2.13; H10 2.15 -1.90 2.70; Ir(s) -1.32 0.43 0.07; Ir(s) 1.49 0.43 0.09; Ir(s) -1.32 -2.24 -0.03; Ir(s) -1.25 -4.97 0.17; Ir(s) 1.54 -2.27 0.06; Ir(s) 1.53 -5.08 0.02"}, "run_times": ["a search for a fragment's poses with the learned potential PET-MAD (90 atoms): 479 s on 16 vCPUs (Intel Xeon).", "relaxations with a learned potential, and not DFT (90 atoms): 17 s on one shared H100.", "rev-vdW-DF2 relaxation of a slab, 3 runs (80 to 90 atoms): 58 to 238 s each on 16 vCPUs (AMD EPYC, Intel Xeon).", "rev-vdW-DF2 single point on a slab, with a search for lower electronic states, 3 runs (80 to 90 atoms): 29 to 962 s each on 16 vCPUs (AMD EPYC, Intel Xeon).", "r²SCAN+rVV10 single point on a slab, with a search for lower electronic states, 2 runs (80 to 90 atoms): 193 to 300 s each on 16 vCPUs (AMD EPYC, Intel Xeon).", "optB88-vdW single point on a slab, with a search for lower electronic states, 2 runs (80 to 90 atoms): 49 to 116 s each on 16 vCPUs (AMD EPYC).", "RPBE single point on a slab, with a search for lower electronic states, 2 runs (80 to 90 atoms): 52 to 56 s each on 16 vCPUs (AMD EPYC).", "rev-vdW-DF2 force constants of an adsorbate by finite differences in the DFT code, 2 runs (90 atoms): 849 to 1,060 s each on 16 vCPUs (AMD EPYC, Intel Xeon)."]}